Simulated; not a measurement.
{"formula": "TiW2Ru5B2", "space_group": "P4/mbm", "property": "Mössbauer parameters", "of": {"nucleus": "99Ru"}, "method": {"name": "r²SCAN", "program": "dft", "known_error": "In our tests its isomer shifts missed 11 measured ones by 0.06 mm/s on average, of a range of 1.9."}, "notes": ["The parameters are for atoms at rest. Velocities are for the γ ray of 89.4 keV. The coupling is eQVzz, for the excited level's tabulated quadrupole moment Q of +231 mb (Stone, IAEA, INDC(NDS)-0833, 2021). A site's number counts its element's sites in the structure's order.", "The isomer shift is against Ru metal, from the density at the nucleus by a straight line that is fitted to the measured shifts of 11 sites. Four of those are complex ions, which we calculated in salts of our own choice. We haven't compared this nucleus's calculated couplings with measured ones.", "Spin–orbit coupling is left out, which can move the gradients at and beside W. In our tests it moved some heavy elements' by next to nothing, and Bi's in Bi₂Se₃ by over half.", "Where the asymmetry is near 1, the signs and Vzz's axis say little."], "values": {"sites": {"Ru1": {"isomer_shift_mm_per_s": -0.1, "quadrupole_coupling_mm_per_s": 0.37, "Vzz_1e21_V_per_m2": 4.84, "asymmetry": 0.64, "Vzz_axis": "along c"}, "Ru2": {"isomer_shift_mm_per_s": -0.12, "quadrupole_coupling_mm_per_s": -0.23, "Vzz_1e21_V_per_m2": -3.03, "asymmetry": 0.84, "Vzz_axis": "at right angles to c"}}, "mean_isomer_shift_mm_per_s": -0.11}, "structure": {"cell": {"a": 9.294, "c": 2.91}, "sites": [["Ti", "2a", 0, 0, 0], ["W", "4g", 0.178, 0.678, 0], ["Ru", "2c", 0, 0.5, 0.5], ["Ru", "8j", 0.0699, 0.2158, 0.5], ["B", "4g", 0.3761, 0.8761, 0]], "relaxed_in": "r²SCAN", "starting_structure": "a calculated one from the Alexandria database"}, "ground_state": {"method": "r²SCAN", "program": "dft", "energy_above_hull_meV_per_atom": 8, "magnetic_order": "none"}, "notes_on_the_results": {"notes": ["By Löwdin's projections, Ru1's d orbitals hold 7.22 electrons, and dxy + dx²−y² − (dxz + dyz)/2 − dz² is +0.04, with z along the axis of Vzz; Ru2's d orbitals hold 7.28 electrons, and dxy + dx²−y² − (dxz + dyz)/2 − dz² is −0.09, with z along the axis of Vzz. These counts move charge from anions to cations, so they compare only between sites with like neighbours, and to about 0.03 electron. A positive imbalance makes Vzz more positive, but uneven p orbitals, which aren't counted, often outweigh it."]}, "run_times": {"this_property": ["r²SCAN single point with electric field gradients, 2 runs (20 atoms): 13 s (750 k-points) and 20 s (352 k-points) on 16 vCPUs.", "r²SCAN single point (20 atoms, 352 k-points): 12 s on 16 vCPUs (AMD EPYC).", "Together these used 12 vCPU-minutes."]}}